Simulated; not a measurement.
{"formula": "ScNiAs", "space_group": "P6_3mc", "property": "band gap", "method": {"name": "HSE06, without phonons or spin–orbit coupling", "program": "dft", "known_error": "In our tests HSE06 closed several narrow gaps, of up to 0.3 eV, and an optical one of 0.75 eV. A zero can also be false where the real crystal has a lower symmetry."}, "caution": "The crystal's structure or ground state is in some doubt; see the notes after the results.", "structure": {"cell": {"a": 4.028, "c": 6.587}, "sites": [["Sc", "2a", 0, 0, 0], ["Ni", "2b", "1/3", "2/3", 0.1722], ["As", "2b", "1/3", "2/3", 0.7746]], "relaxed_in": "r²SCAN", "starting_structure": "a calculated one from the Open Quantum Materials Database"}, "values": {"band_gap_eV": 0.0}, "ground_state": {"method": "r²SCAN", "program": "dft", "energy_above_hull_meV_per_atom": 30, "band_gap_eV": 0.0, "magnetic_order": "none"}, "notes_on_the_results": {"notes": ["The valence and conduction bands overlap, by at least 0.39 eV.", "The remaining notes are on the crystal's structure and ground state.", "The crystal lies 30 meV per atom above another structure of this formula, one built by analogy with a form of ScNiP, in space group Pnma."]}, "run_times": {"this_property": ["HSE06 single point with band energies (6 atoms, 196 k-points, bands at 4 k-points): 44 s on 16 vCPUs (Intel Xeon)."]}}